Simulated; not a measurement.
{"formula": "BaCu2Se2", "space_group": "Pnma", "property": "effective masses", "method": {"name": "r²SCAN without spin–orbit coupling or phonons, as the bare bands' conductivity masses, averaged over each edge's carriers at 300 K", "program": "The DFT code and BoltzTraP2 26.3.1"}, "notes": ["A carrier's mass is the harmonic mean over directions.", "The distance to the next band is the least at one k-point, among the states within 0.1 eV of the edge.", "The remaining notes are on the crystal's structure and ground state.", "r²SCAN puts Cu's and Ag's filled d levels too high, so such a compound's gap is typically 0.6 to 1.1 eV too narrow, and can close."], "caution": "Some of these results are doubtful; see the notes after them.", "structure": {"cell": {"a": 9.576, "b": 4.198, "c": 10.783}, "sites": [["Ba", "4c", 0.2414, 0.25, 0.1772], ["Cu", "4c", 0.0555, 0.25, 0.8885], ["Cu", "4c", 0.0783, 0.25, 0.4572], ["Se", "4c", 0.341, 0.25, 0.4608], ["Se", "4c", 0.4788, 0.25, 0.8309]], "relaxed_in": "r²SCAN", "starting_structure": "a measured one from the Crystallography Open Database"}, "values": {"electron_mass_mₑ": 0.28, "electron_masses_by_direction_mₑ": {"along b": 0.18, "along c": 0.25, "along a": 0.83}, "electron_density_of_states_mass_mₑ": 0.29, "effective_density_of_conduction_states_at_300_K_per_cm3": 3.8e+18, "conduction_bottom_at": "Γ", "distance_to_the_next_conduction_band_eV": 0.12, "hole_mass_mₑ": 0.62, "hole_masses_by_direction_mₑ": {"along b": 0.28, "along c": 1.4, "along a": 1.7}, "hole_density_of_states_mass_mₑ": 0.81, "effective_density_of_valence_states_at_300_K_per_cm3": 1.8e+19, "valence_top_at": "Γ", "distance_to_the_next_valence_band_eV": 0.15}, "ground_state": {"method": "r²SCAN", "program": "dft", "energy_above_hull_meV_per_atom": 1, "magnetic_order": "none"}, "notes_on_the_results": {"notes": ["The gap of these bands, 0.99 eV, is well under HSE06's with spin–orbit coupling, 1.68, so a light band's mass is probably too light.", "The remaining notes are on the crystal's structure and ground state.", "An estimate puts this formula's other structure higher. It rests on a stored DFT result in the DFT code's r²SCAN+D3, shifted by a fit to the scale of the DFT code's r²SCAN. Only the shift depends on a structure that a learned potential relaxed."], "on_the_method": {"known_error": "These bands' gap is far from HSE06's, which our tests don't cover, and a light band's mass can then be off by a factor of two or more."}}, "run_times": {"this_property": ["r²SCAN single point with band energies, 6 runs (20 atoms, 60 k-points): from 19 s (bands at 32 k-points) to 47 s (bands at 320 k-points) on 16 vCPUs (AMD EPYC), summing to 3.4 min.", "BoltzTraP2, band interpolation and Boltzmann transport (20 atoms, 8 bands, 485 irreducible k-points): 9 s on 4 vCPUs (AMD EPYC).", "Together these used 55 vCPU-minutes."]}}